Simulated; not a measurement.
{"material": "amorphous Zn₆₅Mg₂₁Ga₇W₇ oxide", "nominal_atomic_percent": {"Ga": 3.22, "Mg": 9.66, "O": 54.02, "W": 3.22, "Zn": 29.89}, "how_its_cells_were_made": "The learned potential PET-MAD-S 1.6 cooled 6 melts of about 100 atoms (starting temperature 2300 to 2800 K) at 52 to 61 K/ps, with its pressure corrected to DFT's, to 45% of their starting temperature, and then to 300 K in a few ps. VASP, in r²SCAN+rVV10 without spin, then relaxed each glass's atoms and volume at 0 K. Springs kept the hot anions from pairing. So fast a quench leaves more disorder than a real glass has, and the composition may really crystallise or unmix.", "cell": "Number 6 of 6. One cell's values scatter about the glass's.", "atoms_in_the_cell": {"Ga": 4, "Mg": 9, "O": 53, "W": 3, "Zn": 29}, "structure": {"method": "A learned potential's quench, last relaxed in r²SCAN+rVV10 by our DFT code.", "cubic_cell_side_angstrom": 10.468, "positions_angstrom": {"Ga": [[9.64, 3.22, 4.35], [1.49, 0.21, 9.25], [2.21, 2.08, 1.35], [0.88, 7.88, 0.33]], "Mg": [[3.05, 9.72, 1.19], [7.19, 4.96, 2.27], [1.47, 5.28, 5.31], [8.36, 8.14, 2.3], [8.4, 8.39, 8.12], [0.63, 8.19, 3.46], [4.87, 0.23, 9.78], [1.34, 2.07, 6.19], [6.44, 1.63, 4.5]], "O": [[1.6, 5.93, 3.46], [5.41, 4.38, 8.25], [1.68, 0.49, 2.12], [3.86, 1.07, 0.89], [4.9, 7.06, 9.52], [1.97, 7.06, 9.58], [7.92, 4.39, 0.4], [7.02, 8.68, 3.69], [8.32, 2.0, 4.87], [9.38, 1.47, 0.51], [5.01, 6.12, 6.17], [2.49, 3.76, 5.97], [8.59, 10.43, 8.34], [9.92, 6.87, 1.02], [3.48, 2.88, 2.65], [3.01, 1.14, 5.31], [10.2, 4.95, 8.83], [9.32, 10.15, 5.85], [7.51, 6.97, 9.21], [7.74, 9.04, 0.58], [1.54, 9.06, 4.91], [9.44, 7.19, 3.92], [10.14, 7.87, 7.53], [3.85, 5.74, 1.54], [6.39, 3.17, 2.66], [9.92, 2.22, 7.01], [5.39, 2.95, 5.42], [1.11, 3.66, 1.26], [4.46, 1.43, 8.26], [4.23, 8.11, 3.98], [1.45, 0.35, 7.43], [6.94, 5.73, 4.03], [3.06, 9.76, 9.67], [6.39, 1.25, 0.44], [1.88, 8.27, 1.86], [4.03, 8.97, 7.02], [6.74, 0.5, 6.22], [4.96, 8.9, 1.1], [2.72, 4.51, 8.92], [9.71, 9.57, 2.84], [9.15, 4.18, 2.82], [5.38, 0.83, 3.06], [10.12, 4.6, 5.47], [7.5, 2.4, 7.92], [0.49, 1.92, 4.31], [1.81, 1.95, 9.88], [7.75, 5.09, 6.67], [6.81, 6.79, 1.34], [7.19, 8.0, 6.56], [0.33, 9.56, 10.19], [2.2, 6.53, 6.62], [4.86, 3.42, 0.34], [6.16, 9.36, 9.09]], "W": [[5.32, 2.14, 1.62], [8.39, 1.13, 6.97], [6.26, 7.96, 0.06]], "Zn": [[3.31, 7.14, 2.64], [1.03, 3.83, 9.72], [8.03, 0.34, 10.26], [3.42, 8.13, 8.67], [3.5, 5.74, 10.18], [10.36, 0.11, 1.36], [5.41, 9.4, 3.02], [8.33, 8.64, 5.09], [8.91, 5.89, 10.05], [0.54, 9.26, 6.58], [3.11, 7.96, 5.6], [9.32, 3.18, 1.15], [6.48, 4.08, 9.73], [3.44, 0.34, 6.97], [5.9, 7.25, 4.72], [3.61, 2.85, 4.64], [5.63, 2.65, 7.31], [2.55, 4.6, 2.32], [3.58, 5.07, 7.12], [1.97, 0.3, 4.0], [10.31, 5.72, 2.62], [9.6, 0.52, 4.09], [0.85, 6.48, 8.04], [8.62, 5.94, 5.14], [5.92, 9.35, 7.1], [6.4, 6.2, 7.64], [3.66, 2.88, 9.22], [9.26, 4.14, 7.32], [6.17, 4.65, 5.41]]}}, "density": {"method": "The volume that VASP's r²SCAN+rVV10 gave after the learned potential's quench.", "known_error": "It was 4% from the measured density (root mean square) in 45 oxide glasses and dense films.", "g_per_cm3": 5.49}, "thermal_conductivity": {"method": "Calculated by the harmonic theory of Allen and Feldman, in r²SCAN+rVV10 without spin, by our plane-wave PAW DFT code. That relaxed the cell's atoms again at its volume, to 0.003 eV/Å, and found its force constants by perturbation theory, at 500 eV and Γ. They were interpolated to 4×4×4 wavevectors, with the long-ranged forces of the Born charges. A mode's diffusivity sums its couplings to the others by the heat flux, and we gave that sum's delta function a Gaussian's standard deviation of 1.1 meV, which is four spacings of the lower half of the modes. The modes have Bose–Einstein statistics, and the structure is frozen at every temperature. Anharmonicity, the long free paths of sound waves, any electrons' heat and a film's interfaces are left out.", "known_error": "It usually reads low, and it failed its check on films. For about 55 bulk oxide glasses at room temperature, it gave a median 0.8 of the measured value, and 0.65 to 1.1 for eight in ten. About a quarter of those were measured as diffusivities, which we multiplied by our own heat capacities. For 19 oxide and nitride films the median was 0.8 too, but that range was 0.5 to 1.6, and it predicted the changes between one laboratory's films no better than assuming none. In–Zn and In–Ga–Zn oxides read 0.45 to 0.75, and no oxide of Hf or Zr could be checked. Other temperatures are nearly unchecked, and the cold values can be much lower still, as Si₃N₄'s was at 100 K.", "cautions": ["Some of these results are doubtful; see the notes after them."], "at_300_k_w_per_m_k": 0.784, "along_x_y_and_z_at_300_k_w_per_m_k": [0.724, 0.825, 0.802], "by_temperature_w_per_m_k": {"100 K": 0.44, "150 K": 0.577, "200 K": 0.672, "250 K": 0.738, "300 K": 0.784, "400 K": 0.839, "500 K": 0.87, "600 K": 0.888}, "notes_on_the_results": {"cautions": ["In this cell, the Bragg reflections are near or over our limit for a glass, so there may be some crystalline order."]}}, "dielectric_response": {"method": "Perturbation theory in r²SCAN+rVV10 by our DFT code, on a shifted 2×2×2 mesh, with the ions' part from the harmonic modes at Γ. One soft mode can dominate that part in a cell.", "known_error": "These weren't themselves checked against measurements. In 356 oxide cells both constants were a median 2% above those of a method in VASP, whose static constant erred by about 25% against measured oxides. That one was 1.6 to 1.8 times too high for five of nine films with much La or Zr, and only 0.4 to 0.6 of the four highest measured constants, those of Nb₂O₅, SrTa₂O₆, LaLuO₃ and a bismuth borate.", "electronic_dielectric_constant": 4.01, "static_dielectric_constant": 14.8, "mean_born_charges_e": {"Ga": 2.8, "Mg": 2.1, "O": -2.07, "W": 6.25, "Zn": 2.11}}, "run_times": ["r²SCAN+rVV10 relaxation, perturbation theory with a field and Allen–Feldman sums in our DFT code (98 atoms): 560 s on 16 vCPUs (AMD EPYC)."]}